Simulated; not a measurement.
{"formula": "MnFe14Ga", "space_group": "Cmmm", "property": "surface energy and work function", "of": {"face": "(0 1 0)", "terminations": ["8 Fe, with MnFe6Ga at 2.04 Å beneath it as cut", "MnFe6Ga, with 8 Fe at 2.04 Å beneath it as cut"]}, "method": {"name": "r²SCAN on a slab", "program": "dft", "known_error": "In our r²SCAN tests on four faces of Fe and Ni, work functions were 0.25 to 1.0 eV too low, and Fe's mean surface energy matched measurement; other magnets' are untested."}, "notes": ["The slab was started in the crystal's magnetic order, and no other was tried at the face.", "The surface stress is rough: in our test on one face of a metal, it went from 0.8 to 1.9 N/m with the mesh and the thickness.", "The moments are sizes, for each element's outermost atoms, however deep those lie. Each is within a sphere whose radius is about 0.4 of its atom's shortest bond, so a change in that bond at the face changes the value by that alone.", "The slab's two sides differ, so its energy and stress are their means, and any pair of numbers is in the order of the terminations.", "The slab is bare and stoichiometric. A learned potential (PET-OMat) chose its cut and starting positions, from which r²SCAN relaxed it, with its middle held. A reconstruction may have been missed, and no other thickness was tried.", "The remaining notes are on the crystal's structure and ground state.", "r²SCAN puts the magnetic metals Cr, Fe and Co too low in energy beside many of their compounds, so one that has been made can seem unstable, most of all where that element is among its competing phases.", "r²SCAN can give a metal moments that are too large, or that the real one lacks, and can choose the wrong order."], "values": {"mean_surface_energy_J_per_m2": 2.29, "work_function_eV": [4.81, 4.67], "mean_tensile_surface_stress_averaged_over_directions_N_per_m": 1.2, "outer_atoms_move_out_from_slab_middle_A": [{"Fe": {"least": -0.09, "greatest": 0.15}}, {"Fe": -0.11, "Ga": 0.29, "Mn": 0.31}], "moment_within_spheres_of_topmost_atoms_μB": [{"Fe": 2.97, "Mn": 3.29}, {"Fe": 2.91, "Mn": 3.94}], "their_moment_within_spheres_in_the_crystal_μB": [{"Fe": 2.75, "Mn": 3.17}, {"Fe": 2.77, "Mn": 3.17}]}, "structure": {"cell": {"a": 5.783, "b": 8.156, "c": 8.11}, "sites": [["Mn", "2a", 0, 0, 0], ["Fe", "2c", 0.5, 0, 0.5], ["Fe", "2d", 0, 0, 0.5], ["Fe", "4e", 0.25, 0.25, 0], ["Fe", "4f", 0.25, 0.25, 0.5], ["Fe", "8n", 0, 0.2484, 0.2476], ["Fe", "8o", 0.2501, 0, 0.2579], ["Ga", "2b", 0.5, 0, 0]], "relaxed_in": "r²SCAN", "starting_structure": "a calculated one from the Alexandria database", "slab": {"atoms": 48, "thickness_A": 12.2, "surface_cell": {"a": 5.78, "b": 8.11, "gamma": 90.0}}}, "ground_state": {"method": "r²SCAN", "program": "dft", "energy_above_hull_meV_per_atom": 37, "magnetic_order": "ferromagnetic"}, "notes_on_the_results": {"notes": ["The cut breaks 51.2 Fe–Fe (2.49 to 2.92 Å), 8.5 Fe–Ga (2.50 to 2.87 Å) and 8.5 Mn–Fe (2.50 to 2.85 Å) bonds per nm², for the two new faces together."]}, "run_times": {"this_property": ["The learned potential PET-OMat, first guess at the structure, which DFT may not use (16 atoms): 11 s on 4 vCPUs (Intel Xeon).", "The learned potential PET-OMat, screening and relaxations of candidate slabs, 3 runs (at most 96 atoms): from 56 s (1 face) to 85 s (12 faces) on 16 vCPUs (AMD EPYC), summing to 3.7 min.", "r²SCAN relaxation in a fixed cell (32 atoms, 64 k-points, spin-polarised, cell with vacuum, 5 steps): 8 s on one H100 GPU.", "r²SCAN relaxation in a fixed cell, 2 runs (48 atoms, spin-polarised, cell with vacuum, 6 steps): 4.2 min (35 k-points) and 11 min (40 k-points) on 16 vCPUs (Intel Xeon).", "r²SCAN single point (32 atoms, 121 k-points, spin-polarised, cell with vacuum): 4.2 min on 4 vCPUs (AMD EPYC 9R45).", "r²SCAN single point, 3 runs (spin-polarised): from 89 s (16 atoms, 968 k-points) to 7.9 min (48 atoms, 77 k-points, cell with vacuum) on 16 vCPUs (Intel Xeon), summing to 12 min.", "r²SCAN single point, 2 runs (spin-polarised): 6 s (16 atoms, 1,120 k-points) and 9 s (48 atoms, 70 k-points, cell with vacuum) on one H100 GPU.", "Together these used 8.3 vCPU-hours and 23 s of an H100.", "These runs were for 3 cuts of its faces together."]}}